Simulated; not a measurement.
{"formula": "CsUTaO6", "space_group": "Imma", "property": "effective masses", "method": {"name": "r²SCAN without spin–orbit coupling or phonons, as the bare bands' conductivity masses, averaged over each edge's carriers at 300 K", "program": "The DFT code and BoltzTraP2 26.3.1"}, "notes": ["A carrier's mass is the harmonic mean over directions.", "The distance to the next band is the least at one k-point, among the states within 0.1 eV of the edge.", "A density-of-states mass gives the effective density of states at 300 K, and can lie under the conductivity mass where a band isn't parabolic.", "Values are capped at 50 mₑ. A heavier mass is only rough, and the interpolation's noise can make it far too light.", "In reality an actinide's 5f bands are much changed by spin–orbit coupling and by correlation, which are left out, so the figures for any edge that is made of them are only a rough guide.", "Coordinates of k are in the reciprocal axes of the conventional cell.", "The remaining notes are on the crystal's structure and ground state.", "Where empty 5f levels set the gap, that in r²SCAN can be far narrower than a hybrid functional's, and we haven't tested it against measurement.", "With spin–orbit coupling a gap in r²SCAN is usually too narrow, so it needn't be nearer the real one than the gap without."], "caution": "Some of these results are doubtful; see the notes after them.", "structure": {"cell": {"a": 7.454, "b": 7.857, "c": 10.76}, "sites": [["Cs", "4e", 0, 0.25, 0.6132], ["U", "4a", 0, 0, 0], ["Ta", "4c", 0.25, 0.25, 0.25], ["O", "4e", 0, 0.25, 0.3044], ["O", "4e", 0, 0.25, 0.9264], ["O", "16j", 0.1949, 0.0695, 0.1254]], "relaxed_in": "r²SCAN", "starting_structure": "a calculated one from the Alexandria database"}, "values": {"electron_mass_mₑ": 29, "electron_masses_by_direction_mₑ": {"along b": 10, "along a": "over 50", "along c": "over 50"}, "electron_density_of_states_mass_mₑ": 22, "effective_density_of_conduction_states_at_300_K_per_cm3": 2.6e+21, "conduction_bottom_at": "zone-boundary point k = (0, 0, 1)", "distance_to_the_next_conduction_band_eV": 0.0, "hole_mass_mₑ": 2.6, "hole_masses_by_direction_mₑ": {"along c": 2.1, "along b": 2.3, "along a": 3.9}, "hole_density_of_states_mass_mₑ": 5.9, "effective_density_of_valence_states_at_300_K_per_cm3": 3.6e+20, "valence_top_at": "zone-boundary point k = (0, 0.5, 0.5)", "distance_to_the_next_valence_band_eV": 0.01}, "ground_state": {"method": "r²SCAN", "program": "dft", "energy_above_hull_meV_per_atom": 0, "magnetic_order": "none"}, "notes_on_the_results": {"notes": ["Electrons, whose edge lies at the zone-boundary point k = (0, 0, 1): 10.1 mₑ along b, 300 along a and 4100 along c, with a harmonic mean of 29.3. Their density-of-states mass, with all bands and valleys, is 21.9 mₑ. At the edge's own wavevector, the next band lies 0.14 eV higher. Among the states within 0.1 eV of the edge, that vertical distance falls to zero."], "on_the_method": {"known_error": "We have no test on bands as narrow as its electrons', whose masses depend strongly on the functional, and whose real carriers often hop as small polarons."}}, "run_times": {"this_property": ["r²SCAN single point with band energies, 5 runs (18 atoms, 3×3×3 k-mesh): from 6 s (bands at 38 k-points) to 25 s (bands at 242 k-points) on 16 vCPUs (Intel Xeon), summing to 95 s.", "r²SCAN single point with band energies, 2 runs (18 atoms, 3×3×3 k-mesh): 5 s (bands at 1 k-point) and 9 s (bands at 26 k-points) on 4 vCPUs (AMD EPYC).", "BoltzTraP2, band interpolation and Boltzmann transport (18 atoms, 8 bands, 526 irreducible k-points): 14 s on 4 vCPUs (Intel Xeon).", "Together these used 27 vCPU-minutes."]}}